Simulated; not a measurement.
{"formula": "CdSe", "space_group": "P6_3mc", "property": "a dopant's or impurity's charge states, levels and formation energy", "of": {"defect": "interstitial Ta"}, "series": ["Guests between the atoms in CdSe (P6_3mc)", "Ta between the atoms in different crystals"], "results": {"r²SCAN+rVV10": {"method": {"name": "r²SCAN+rVV10 supercell at one k-point, searched from several starting structures in PBEsol, corrected for its size, and set against HSE06's band edges", "program": "VASP 6.6.1 for the supercells and the alignment of the band edges, and our DFT code for the host's permittivities, gap in HSE06 and competing phases, with our own scripts for the search, the relaxations and the size correction", "known_error": "As it's run here, against 10 measured levels of interstitials (all in Si or Ge), this method was 0.08 eV off on average, or 7% of the gap (18% at worst), where guessing mid-gap is 27% off. Any that it didn't find in the gap (2) count as at its edge. That passed our mark. As it's run here, against 33 measured levels of 4d and 5d metals on a site (21 in Si or Ge), this method was 0.18 eV off on average, or 14% of the gap (35% at worst), and mostly too high, where guessing mid-gap is 26% off. Any that it didn't find in the gap (5) count as at its edge. That passed our mark. The tests of the method as it's run here weren't blind: the calculation, and our rules for which values count, were refined after results on those cases had been seen, though nothing was fitted to them. Formation energies were checked only for 8 interstitial 3d metals in Si, and were 0.43 eV (16%) from measured ones on average, and mostly too low.", "formation_energies": "They are VASP's, and aren't shifted to our DFT code's, since no repeat in that code gave one. Only one of the host's elements is set by our DFT code's formation energy of the host. VASP's PAW files here are lighter, and on 247 binary compounds such files' formation energies differed from our DFT code's by 2% on average, but by up to 0.6 eV an ion in oxides."}, "values": {"stable_charges": null, "transition_levels": null, "formation_energy_with_fermi_level_at_valence_band_top_eV": null, "formation_energy_with_fermi_level_in_mid_gap_eV": null}}, "HSE06": {"method": {"name": "HSE06 supercell at one k-point, with the atoms relaxed from where r²SCAN+rVV10 left them after a search in PBEsol, and corrected for its size", "program": "Our DFT code, after the semilocal runs in VASP 6.6.1, with our own scripts for the search, the relaxations and the size correction", "known_error": "As it's run here, against 9 measured levels of interstitials (all in Si or Ge), this method was 0.13 eV off on average, or 12% of the gap (28% at worst), where guessing mid-gap is 26% off. Any that it didn't find in the gap (2) count as at its edge. That missed our pass mark, since it lacked over a fifth of the levels. It gave no value for 1 more. As it's run here, against 33 measured levels of 4d and 5d metals on a site (21 in Si or Ge), this method was 0.12 eV off on average, or 10% of the gap (32% at worst), and mostly too high, where guessing mid-gap is 26% off. Any that it didn't find in the gap (6) count as at its edge. That passed our mark. The tests of the method as it's run here weren't blind: the calculation, and our rules for which values count, were refined after results on those cases had been seen, though nothing was fitted to them."}, "values": {"stable_charges": null, "transition_levels": null}}, "DD-RSH-CAM": {"method": {"name": "DD-RSH-CAM supercell at one k-point, with the atoms relaxed from where r²SCAN+rVV10 left them after a search in PBEsol, and corrected for its size", "program": "Our DFT code, after the semilocal runs in VASP 6.6.1, with our own scripts for the search, the relaxations and the size correction", "known_error": "As it's run here, against 9 measured levels of interstitials (all in Si or Ge), this method was 0.23 eV off on average, or 20% of the gap (54% at worst), and mostly too high, where guessing mid-gap is 26% off. Any that it didn't find in the gap (2) count as at its edge. That missed our pass mark, since it lacked over a fifth of the levels. It gave no value for 1 more. As it's run here, against 31 measured levels of 4d and 5d metals on a site (21 in Si or Ge), this method was 0.17 eV off on average, or 13% of the gap (32% at worst), and mostly too high, where guessing mid-gap is 25% off. Any that it didn't find in the gap (6) count as at its edge. That passed our mark. It gave no value for 2 more. The tests of the method as it's run here weren't blind: the calculation, and our rules for which values count, were refined after results on those cases had been seen, though nothing was fitted to them."}, "values": {"stable_charges": null, "transition_levels": null}}}, "explaining_quantities": {"about": "These are for the first supercell, and the charges that came out stable, except those whose energy is only an estimate. Each functional relaxes from the last one's structure, and stops once it's predicted to gain under 8 meV more (16 in r²SCAN, after its first step), so distances may be a few hundredths of an Å off its own minimum, or still the last one's. One k-point can split bonds that should be equal, by as much as 6% for a soft centre in a narrow gap, and so a splitting of that size doesn't show a real distortion. A guest's move off its site may be false too. Orbitals are Kohn–Sham ones at the supercell's one k-point, which misses the band edges, and count from that functional's own valence-band top with no correction for the cell's charge, so they aren't transition levels. The nearest atoms needn't all be bonded.", "host_band_edges_on_r²SCAN+rVV10's_structure_with_the_mean_potentials_aligned": {"r²SCAN+rVV10": {"valence_band_top_eV": 0.0, "conduction_band_bottom_eV": 1.07}, "HSE06": {"valence_band_top_eV": -0.29, "conduction_band_bottom_eV": 1.3}}, "r²SCAN+rVV10": {"moments_and_shares": "within VASP's atomic spheres", "by_charge": {"+4": {"is_settled": false, "nearest_atoms_Å": {"Se": [2.42, 2.67, 2.68, 2.74, 2.76]}, "largest_move_of_a_host_atom_Å": 0.72, "the_cell's_moment_μB": 1, "highest_filled_orbital": {"percent_on_the_guest": 71}, "lowest_empty_orbital": {"eV": 1.33, "percent_on_the_guest": 70}}, "+3": {"is_settled": false, "nearest_atoms_Å": {"Se": [2.72, 2.77, 2.78, 2.79, 2.79, 2.82], "Cd": [3.09, 3.14, 3.14]}, "largest_move_of_a_host_atom_Å": 0.54, "the_cell's_moment_μB": 2, "moment_on_the_guest_μB": 1.32, "highest_filled_orbital": {"eV": 0.67, "percent_on_the_guest": 73}, "lowest_empty_orbital": {"eV": 1.33, "percent_on_the_guest": 77}}, "+2": {"is_settled": false, "nearest_atoms_Å": {"Se": [2.82, 2.83, 2.83, 2.83, 2.84, 2.85], "Cd": [3.03, 3.03, 3.09]}, "largest_move_of_a_host_atom_Å": 0.45, "the_cell's_moment_μB": 3, "moment_on_the_guest_μB": 1.8, "highest_filled_orbital": {"eV": 1.13, "percent_on_the_guest": 73}, "lowest_empty_orbital": {"eV": 1.94, "percent_on_the_guest": 4}}}}, "HSE06": {"moments_and_shares": "Hirshfeld's and Voronoi's, in our DFT code", "by_charge": {"+4": {"is_settled": false, "nearest_atoms_Å": {"Se": [2.39, 2.65, 2.66, 2.72, 2.74]}, "largest_move_of_a_host_atom_Å": 0.72, "the_cell's_moment_μB": 1, "moment_on_the_guest_μB": 0.8, "highest_filled_orbital": {"eV": 0.29, "percent_on_the_guest": 55}, "lowest_empty_orbital": {"eV": 1.98, "percent_on_the_guest": 50}}, "+3": {"is_settled": false, "nearest_atoms_Å": {"Se": [2.72, 2.76, 2.76, 2.76, 2.78, 2.8], "Cd": [3.1, 3.13, 3.13]}, "largest_move_of_a_host_atom_Å": 0.53, "the_cell's_moment_μB": 2, "moment_on_the_guest_μB": 1.52, "highest_filled_orbital": {"eV": 0.64, "percent_on_the_guest": 59}, "lowest_empty_orbital": {"eV": 2.03, "percent_on_the_guest": 60}}, "+2": {"is_settled": false, "nearest_atoms_Å": {"Se": [2.81, 2.82, 2.82, 2.83, 2.83, 2.83], "Cd": [3.02, 3.02, 3.07]}, "largest_move_of_a_host_atom_Å": 0.44, "the_cell's_moment_μB": 3, "moment_on_the_guest_μB": 2.15, "highest_filled_orbital": {"eV": 1.15, "percent_on_the_guest": 60}, "lowest_empty_orbital": {"eV": 2.48, "percent_on_the_guest": 2}}}}, "DD-RSH-CAM": {"moments_and_shares": "Hirshfeld's and Voronoi's, in our DFT code", "by_charge": {"+4": {"is_settled": false, "nearest_atoms_Å": {"Se": [2.41, 2.66, 2.66, 2.72, 2.74]}, "largest_move_of_a_host_atom_Å": 0.74, "the_cell's_moment_μB": 1, "moment_on_the_guest_μB": 0.83, "highest_filled_orbital": {"eV": 0.14, "percent_on_the_guest": 53}, "lowest_empty_orbital": {"eV": 2.4, "percent_on_the_guest": 53}}, "+3": {"is_settled": false, "nearest_atoms_Å": {"Se": [2.71, 2.75, 2.75, 2.75, 2.77, 2.79], "Cd": [3.12, 3.14, 3.15]}, "largest_move_of_a_host_atom_Å": 0.54, "the_cell's_moment_μB": 2, "moment_on_the_guest_μB": 1.55, "highest_filled_orbital": {"percent_on_the_guest": 58}, "lowest_empty_orbital": {"eV": 2.52, "percent_on_the_guest": 60}}, "+2": {"is_settled": false, "nearest_atoms_Å": {"Se": [2.81, 2.82, 2.82, 2.82, 2.82, 2.82], "Cd": [3.04, 3.04, 3.08]}, "largest_move_of_a_host_atom_Å": 0.44, "the_cell's_moment_μB": 3, "moment_on_the_guest_μB": 2.19, "highest_filled_orbital": {"eV": 1.09, "percent_on_the_guest": 60}, "lowest_empty_orbital": {"eV": 3.0, "percent_on_the_guest": 2}}}}}, "structure": {"host": {"relaxed_in": "r²SCAN+rVV10", "relaxed_by": "our DFT code", "cell": {"a": 4.316, "c": 7.043}, "sites": [["Cd", "2b", "1/3", "2/3", 0], ["Se", "2b", "1/3", "2/3", 0.3757]], "starting_structure": "a measured one from the Crystallography Open Database"}, "defect_in_r²SCAN+rVV10": {"supercell_vectors_Å": [[8.633, 0.0, -7.043], [-4.316, 7.476, -7.043], [4.316, 7.476, 7.043]], "the_16_nearest_atoms_from_the_guest_by_charge_Å": {"+4, not settled": [["Se", 1.78, -1.03, 1.27], ["Se", -2.23, -0.87, 1.19], ["Se", -0.39, 2.34, 1.24], ["Se", 1.55, 1.33, -1.82], ["Se", -0.32, -2.03, -1.84], ["Cd", 2.26, -1.26, -1.71], ["Cd", -0.59, 3.05, -1.36], ["Cd", -2.89, -1.12, -1.44], ["Cd", 1.93, 1.6, 2.37], ["Cd", -0.44, -2.47, 2.38], ["Se", -2.54, 1.42, -2.05], ["Cd", -2.71, 1.53, 2.4], ["Cd", 3.83, 2.73, -1.07], ["Cd", -0.39, -4.71, -1.17], ["Se", -0.37, -4.86, 1.43], ["Cd", -0.25, -2.2, -4.62]], "+3, not settled": [["Se", 1.9, 1.17, -1.57], ["Se", 1.96, -1.1, 1.62], ["Se", -1.99, 1.11, -1.58], ["Se", -0.03, 2.26, 1.64], ["Se", -1.96, -1.13, 1.63], ["Se", -0.01, -2.31, -1.62], ["Cd", 2.52, -1.47, -1.02], ["Cd", -0.11, 2.99, -0.96], ["Cd", -2.55, -1.55, -0.99], ["Cd", 0.01, -2.6, 2.76], ["Cd", 2.26, 1.33, 2.78], ["Cd", -2.3, 1.32, 2.76], ["Cd", 4.18, 2.49, -0.75], ["Cd", 2.06, 1.26, -4.31], ["Cd", -2.14, 1.14, -4.31], ["Cd", 0.01, -4.9, -0.74]], "+2, not settled": [["Se", 1.99, 1.19, -1.6], ["Se", -2.06, 1.11, -1.6], ["Se", -0.02, -2.33, -1.6], ["Se", -0.02, 2.25, 1.73], ["Se", 1.96, -1.13, 1.71], ["Se", -1.96, -1.16, 1.7], ["Cd", 2.5, -1.41, -0.96], ["Cd", -0.07, 2.88, -0.94], ["Cd", -2.53, -1.51, -0.94], ["Cd", -2.28, 1.27, 2.82], ["Cd", 2.25, 1.3, 2.83], ["Cd", 0.01, -2.61, 2.83], ["Cd", 4.2, 2.48, -0.71], ["Cd", 2.07, 1.27, -4.29], ["Cd", 0.01, -4.88, -0.71], ["Cd", -2.14, 1.14, -4.3]]}}}, "notes": {"on all the methods": ["Charges from +5 to −1 were calculated, in a supercell of 48 atoms whose images lie 11.1 Å apart. There, at one mean-value k-point, away from Γ, VASP relaxed 32 defect structures with PBEsol, and then, with r²SCAN+rVV10, the best at each charge that the defect held. A relaxation stops, often at its first step in the second functional, once it is predicted to gain under 4 meV more in the first or 8 meV in the second (16 after its first step), and that gain is counted. One that runs out of steps may have up to 50 meV left. The size correction (after Kumagai and Oba) uses a static permittivity of 9.4 to 10.0 by axis.", "Only its likeliest places were calculated, so a lower one may have been missed.", "A guest that takes a host atom's site, and leaves that atom between the others, can count as this defect too, but the search often misses such forms. The values aren't compared with those of the two as separate defects, which may cost less.", "Only the nearest neighbours are listed, so longer bonds may be left out.", "Every value leaves out spin–orbit coupling, which in r²SCAN+rVV10 narrows the host's gap by 0.12 eV (11%). It is strong in the 5d shell of Ta, so any level or spin that involves that shell is less sure.", "The host was relaxed with its symmetry kept. On a coarser k-mesh that both codes took, VASP's gap with the supercell's PAW files differs from our DFT code's in HSE06 by −0.005 eV (−0.3%), and in DD-RSH-CAM by +0.011 eV (+0.5%).", "DD-RSH-CAM's share of exact exchange comes from the electronic permittivity in r²SCAN, and wasn't made self-consistent. Fitted to the screening in the random-phase approximation on r²SCAN's bands, its inverse range is 1.19 Å⁻¹.", "The search can miss a lower structure. In the quickest 59 settled defects of a random sample, twelve further random starting structures at each charge that they held lowered the least energy at some Fermi level by over 0.1 eV in 8, in r²SCAN's first supercell, and by up to 1.3 eV (26% of that gap). This record's search had no such random structures.", "These energies are the first supercell's alone, at one k-point. ", "To scale any error here, 0.1 eV is 6.3% of this crystal's gap in HSE06. The tests and other runs of ours that the methods' notes cite mostly used earlier builds of the programs."], "on r²SCAN+rVV10": ["The band edges are HSE06's, by our DFT code, 1.6 eV apart, with the top placed by VASP. Aligned by the mean electrostatic potential, HSE06's valence-band top lies 0.29 eV below r²SCAN+rVV10's, and its conduction-band bottom 0.22 eV above r²SCAN+rVV10's, whose gap is 1.07 eV with the supercell's settings. Unless it is said below, a deep level stays put while those edges move, so its depth changes by that edge's shift.", "The defect's levels aren't settled, since at a charge of −1 a rearrangement reached the far half of the cell. Started from the same rearrangement, the perfect supercell gains nothing that matters in PBEsol, so the rearrangement is the defect's own, and reaches too far for this cell.", "The study goes on without counting those runs of the defect, so none of the numbers below is settled. That leaves no calculated state at a charge of −1, though one there may be stable. It may lie far lower, so any formation energy below may be far too high, and any charge beyond those that were calculated is a guess. As the Fermi level rises through the gap, the defect's charge goes from +4 to +3, then +2, then +1, then 0. (+4/+3) lies 0.19 eV above the valence-band top and 1.39 eV below the conduction-band bottom. (+3/+2) lies 0.84 eV above the valence-band top and 0.74 eV below the conduction-band bottom. (+2/+1) isn't settled: at a charge of +1, a further electron may well be held like the one before it, but this method can't show by how much. (+1/0) isn't settled: at a charge of +1, a further electron may well be held like the one before it, but this method can't show by how much. It isn't known whether the defect can turn negative.", "At a charge of +3, with two unpaired electrons and 91% of the atoms' spin on one Ta, it has 6 Se at 2.72 to 2.82 Å and 3 Cd at 3.09 to 3.14 Å. At a charge of +2, with three unpaired electrons and 87% of the atoms' spin on one Ta, it has 6 Se at 2.82 to 2.85 Å and 3 Cd at 3.03 to 3.09 Å. At a charge of +4, with one unpaired electron and 87% of the atoms' spin on one Ta, it has 5 Se at 2.42 to 2.76 Å, and one Cd atom has moved 0.7 Å away from it.", "Formation energy, not settled: 2.62 eV with the Fermi level in mid-gap (0.05 eV at the valence-band top and 4.16 eV or less at the conduction-band bottom), under the conditions of growth that favour the defect most, with a chemical potential, counted from the element at 0 K, of −0.07 eV for Ta, in equilibrium with elemental Cd and solid Ta₂Se from the Materials Project.", "At a charge of +2 the defect can capture a hole from the valence-band top, which frees 0.84 eV. Its luminescence isn't settled, since its levels aren't, so these numbers are only for information. The atoms then move, by 3.1 amu^½ Å in mass-weighted distance, and give 0.34 eV to phonons, so the emission peaks at 0.50 eV. Of that relaxation, 0.18 eV is the correction for the cell's size, mostly for the ions' polarisation beyond it. The motion and its forces are only those within the cell. By the forces that set off that motion, the phonons' mean energy is 19 meV, and so the Huang–Rhys factor is 18. That makes the band 0.19 eV wide at half its height in the cold, and 0.32 eV at 300 K. The two states' parabolas cross 0.18 eV up, which is the classical barrier to capture without light. Any error in HSE06's gap passes into these energies.", "At a charge of −1 at least one starting structure didn't settle, or moved atoms too far out for this cell, and is left out. Where Ta has a partly filled d or f shell, its levels are less sure, since r²SCAN misplaces such a shell. That near the valence-band top, and at so high a charge, (+4/+3) may not lie in the gap at all, given the error of the correction for the cell's size.", "These further numbers aren't settled. A state at a charge of 0 isn't counted, since some of the charge is in a band. A state at a charge of −1 isn't counted, since a rearrangement reached the far half of the cell. If they are counted, then by r²SCAN+rVV10's own states, at +5, +4, +3, +2, +1, 0 and −1, (+2/+1) lies 0.18 eV inside the conduction band, (+1/0) lies 0.86 eV inside the conduction band and the uncounted state at a charge of −1 misses being stable by 1.09 eV. A carrier in a wide orbital is counted from its band edge there, and moves with it from r²SCAN to HSE06. The energy of so spread an electron depends on the cell. At its one k-point, the perfect crystal's lowest empty level lies 1.08 eV above the conduction-band bottom.", "The chemical potentials rest on energies at 0 K in r²SCAN+rVV10, by our DFT code, of the elements, the host and any competing phases, each relaxed within its symmetry and searched for lower magnetic states in small cells. Those phases were picked from lists of known and predicted crystals by earlier calculations and learned potentials' estimates, so one may have been missed. Unmeasured cells that seem to be only the host with a little of the guest weren't counted."], "on HSE06": ["The defect's levels aren't settled, since at a charge of −1 a rearrangement reached the far half of the cell. Started from the same rearrangement, the perfect supercell gains nothing that matters in PBEsol, so the rearrangement is the defect's own, and reaches too far for this cell. The study goes on without counting those runs of the defect, so none of the numbers below is settled. That leaves no calculated state at a charge of −1, though one there may be stable. It may lie far lower, so any formation energy below may be far too high, and any charge beyond those that were calculated is a guess.", "Our DFT code then relaxed the perfect cell and six of the defect's structures in HSE06, on the same lattice but without dispersion forces. The perfect cell's atoms hardly moved. The valence-band top and the gap of 1.58 eV are HSE06's by our DFT code for the crystal's own cell, whose atoms were relaxed likewise, but on a k-mesh and with its symmetry kept. That hardly changed the gap.", "At each structure's end our DFT code searched for a lower electronic state, with the net spin free. The atoms were held in that search, so it can miss a state that is lower only once they have moved. For the states that count it found none more than 0.03 eV lower.", "As the Fermi level rises through the gap, the defect's charge goes from +4 to +3, then +2, then +1, then 0. (+4/+3) lies 0.21 eV above the valence-band top and 1.37 eV below the conduction-band bottom. (+3/+2) lies 0.88 eV above the valence-band top and 0.70 eV below the conduction-band bottom. (+2/+1) isn't settled: at a charge of +1, a further electron may well be held like the one before it, but this method can't show by how much. (+1/0) isn't settled: at a charge of +1, a further electron may well be held like the one before it, but this method can't show by how much. It isn't known whether the defect can turn negative.", "Counting from the valence-band top, the study from r²SCAN+rVV10's energies, in the same gap, has (+4/+3) at 0.19 eV; (+3/+2) at 0.84 eV; (+2/+1) not settled; (+1/0) not settled.", "At a charge of +3, with two unpaired electrons and 76% of the atoms' spin on one Ta, it has 6 Se at 2.72 to 2.80 Å and 3 Cd at 3.10 to 3.13 Å. At a charge of +4, with one unpaired electron and 76% of the atoms' spin on one Ta, it has 5 Se at 2.39 to 2.74 Å, and one Cd atom has moved 0.7 Å away from it. At a charge of +2, with three unpaired electrons and 71% of the atoms' spin on one Ta, it has 6 Se at 2.81 to 2.83 Å and 3 Cd at 3.02 to 3.07 Å.", "The defect's own relaxation in HSE06 gained 0.02 eV at +5, 0.02 eV at +4, 0.01 eV at +3, 0.01 eV at +2 and 0.02 eV at +1.", "At a charge of +2 the defect can capture a hole from the valence-band top, which frees 0.88 eV. Its luminescence isn't settled, since its levels aren't, so these numbers are only for information. The atoms then move, by 3.2 amu^½ Å in mass-weighted distance, and give 0.38 eV to phonons, so the emission peaks at 0.51 eV. Of that relaxation, 0.19 eV is the correction for the cell's size, mostly for the ions' polarisation beyond it. The motion and its forces are only those within the cell. By the forces that set off that motion, the phonons' mean energy is 19 meV, and so the Huang–Rhys factor is 20. That makes the band 0.20 eV wide at half its height in the cold, and 0.34 eV at 300 K. The two states' parabolas cross 0.17 eV up, which is the classical barrier to capture without light. Any error in HSE06's gap passes into these energies.", "At a charge of −1 at least one starting structure didn't settle, or moved atoms too far out for this cell, and is left out. Where Ta has a partly filled d or f shell, its levels are less sure, since its starting structures and spins come from semilocal functionals, and a hybrid too can misplace such a shell. That near the valence-band top, and at so high a charge, (+4/+3) may not lie in the gap at all, given the error of the correction for the cell's size.", "These further numbers aren't settled. A state at a charge of −1 isn't counted, since a rearrangement reached the far half of the cell before the hybrid's own relaxation. If it is counted, then by HSE06's own states, at +5, +4, +3, +2, +1 and −1, (+2/+1) lies 0.39 eV inside the conduction band, and the uncounted state at a charge of −1 misses being stable by 1.71 eV."], "on DD-RSH-CAM": ["The defect's levels aren't settled, since at a charge of −1 a rearrangement reached the far half of the cell. Started from the same rearrangement, the perfect supercell gains nothing that matters in PBEsol, so the rearrangement is the defect's own, and reaches too far for this cell. The study goes on without counting those runs of the defect, so none of the numbers below is settled. That leaves no calculated state at a charge of −1, though one there may be stable. It may lie far lower, so any formation energy below may be far too high, and any charge beyond those that were calculated is a guess.", "Our DFT code then relaxed the perfect cell and six of the defect's structures in DD-RSH-CAM, on the same lattice but without dispersion forces. The perfect cell's atoms hardly moved. The valence-band top and the gap of 2.10 eV are DD-RSH-CAM's by our DFT code for the crystal's own cell, whose atoms were relaxed likewise, but on a k-mesh and with its symmetry kept. That hardly changed the gap. DD-RSH-CAM's share of exact exchange falls from 100% at short range to 16% at long range, which is the inverse of the crystal's electronic permittivity, and is half way between at 0.4 Å.", "At each structure's end our DFT code searched for a lower electronic state, with the net spin free. The atoms were held in that search, so it can miss a state that is lower only once they have moved. For the states that count it found none more than 0.03 eV lower.", "As the Fermi level rises through the gap, the defect's charge goes from +4 to +3, then +2, then +1, then 0. (+4/+3) lies 0.33 eV above the valence-band top and 1.78 eV below the conduction-band bottom. (+3/+2) lies 1.09 eV above the valence-band top and 1.01 eV below the conduction-band bottom. (+2/+1) isn't settled: at a charge of +1, a further electron may well be held like the one before it, but this method can't show by how much. (+1/0) isn't settled: at a charge of +1, a further electron may well be held like the one before it, but this method can't show by how much. It isn't known whether the defect can turn negative.", "Counting from the valence-band top, the study from r²SCAN+rVV10's energies, in HSE06's gap of 1.6 eV, has (+4/+3) at 0.19 eV; (+3/+2) at 0.84 eV; (+2/+1) not settled; (+1/0) not settled. That puts (+4/+3) 1.39 eV and (+3/+2) 0.74 eV below HSE06's conduction-band bottom.", "At a charge of +3, with two unpaired electrons and 77% of the atoms' spin on one Ta, it has 6 Se at 2.71 to 2.79 Å and 3 Cd at 3.12 to 3.15 Å. At a charge of +4, with one unpaired electron and 77% of the atoms' spin on one Ta, it has 5 Se at 2.41 to 2.74 Å, and one Cd atom has moved 0.7 Å away from it. At a charge of +2, with three unpaired electrons and 73% of the atoms' spin on one Ta, it has 6 Se at 2.82 Å and 3 Cd at 3.04 to 3.08 Å.", "The defect's own relaxation in DD-RSH-CAM gained 0.03 eV at +5, 0.03 eV at +4, 0.02 eV at +3, 0.01 eV at +2 and 0.01 eV at +1.", "At a charge of +2 the defect can capture a hole from the valence-band top, which frees 1.09 eV. Its luminescence isn't settled, since its levels aren't, so these numbers are only for information. The atoms then move, by 3.1 amu^½ Å in mass-weighted distance, and give 0.38 eV to phonons, so the emission peaks at 0.71 eV. Of that relaxation, 0.20 eV is the correction for the cell's size, mostly for the ions' polarisation beyond it. The motion and its forces are only those within the cell. By the forces that set off that motion, the phonons' mean energy is 20 meV, and so the Huang–Rhys factor is 20. That makes the band 0.20 eV wide at half its height in the cold, and 0.34 eV at 300 K. The two states' parabolas cross 0.33 eV up, which is the classical barrier to capture without light. Any error in DD-RSH-CAM's gap passes into these energies.", "At a charge of −1 at least one starting structure didn't settle, or moved atoms too far out for this cell, and is left out. Where Ta has a partly filled d or f shell, its levels are less sure, since its starting structures and spins come from semilocal functionals, and a hybrid too can misplace such a shell.", "These further numbers aren't settled. A state at a charge of −1 isn't counted, since a rearrangement reached the far half of the cell before the hybrid's own relaxation. If it is counted, then by DD-RSH-CAM's own states, at +5, +4, +3, +2, +1 and −1, (+2/+1) lies 0.30 eV inside the conduction band, and the uncounted state at a charge of −1 misses being stable by 1.48 eV."]}, "run_times": ["HSE06 single point, with a search for lower states, in our DFT code, 2 runs (48 to 49 atoms): 189 to 1,445 s each on 8 vCPUs (AMD EPYC).", "HSE06 relaxation, with a search for lower states, in our DFT code, 7 runs (48 to 49 atoms): 92 to 1,311 s each on 8 vCPUs (AMD EPYC, Intel Xeon).", "HSE06 band edges of the host in our DFT code (4 atoms): 6 s on 16 vCPUs (AMD EPYC).", "HSE06 relaxation of the host's own cell in our DFT code (4 atoms): 55 s on 8 vCPUs (Intel Xeon).", "DD-RSH-CAM single point, with a search for lower states, in our DFT code, 2 runs (48 to 49 atoms): 236 to 1,437 s each on 8 vCPUs (AMD EPYC).", "DD-RSH-CAM relaxation, with a search for lower states, in our DFT code, 7 runs (48 to 49 atoms): 107 to 2,182 s each on 8 vCPUs (AMD EPYC, Intel Xeon).", "DD-RSH-CAM band edges of the host in our DFT code (4 atoms): 9 s on 16 vCPUs (AMD EPYC).", "DD-RSH-CAM relaxation of the host's own cell in our DFT code (4 atoms): 51 s on 8 vCPUs (Intel Xeon)."]}